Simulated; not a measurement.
{"formula": "EuNiO3", "space_group": "Pnma", "property": "band gap", "method": {"name": "HSE06, without phonons or spin–orbit coupling", "program": "dft", "known_error": "In our tests HSE06 and r²SCAN disagreed on which magnets are half-metals, as on Co₂MnSi and Co₂FeSi, and we have no test of one spin's gap against measurement."}, "notes": ["HSE06 exaggerates a metal's splitting of the spins, and can make a half-metal of one that really has no such gap, or no moments.", "The calculation keeps the crystal's symmetry, so it could miss a gap that needs orbitals or charges to order, or atoms to pair.", "The remaining notes are on the crystal's structure and ground state.", "r²SCAN can make the volume of a compound of divalent Eu 5% too small. It also binds trivalent Eu too weakly, by about 0.6 eV for each Eu atom beyond its usual error, in our test against measurement.", "r²SCAN+U can choose the wrong magnetic order, or give one to a crystal that really has none."], "caution": "The crystal's structure or ground state is in some doubt; see the notes after the results.", "values": {"band_gap_eV": 0.0, "gap_of_one_spin_eV": 4.07, "sizes_of_the_largest_moments_within_atomic_spheres_μB": {"Eu": 5.91, "Ni": 1.17}}, "structure": {"cell": {"a": 5.372, "b": 7.586, "c": 5.332}, "sites": [["Eu", "4c", 0.0433, 0.25, 0.4946], ["Ni", "4a", 0, 0, 0], ["O", "4c", 0.4876, 0.25, 0.5744], ["O", "8d", 0.2001, 0.537, 0.7007]], "relaxed_in": "r²SCAN+U (U = 2.4 eV on Ni)", "starting_structure": "a calculated one from the Materials Project"}, "ground_state": {"method": "r²SCAN+U", "program": "dft", "energy_above_hull_meV_per_atom": 0, "band_gap_eV": 0.0, "magnetic_order": "ferromagnetic"}, "notes_on_the_results": {"notes": ["The valence and conduction bands overlap, by at least 0.46 eV.", "It is a half-metal in HSE06: the minority spin has a gap of 4.07 eV, with the Fermi level about 1.8 eV above the gap's lower edge.", "In r²SCAN+U it is a half-metal too.", "The remaining notes are on the crystal's structure and ground state.", "Learned potentials relaxed some other structures of this formula and put them higher, and DFT didn't calculate them, so one may still be lower.", "Its Eu has a moment of about 6 μB, which marks it as trivalent, or nearly so. The real trivalent ion has no moment in its ground state, since its orbital moment, which is left out here, cancels its spin. r²SCAN+U also puts its one empty majority-spin 4f level at or just above the Fermi level, which closes any real gap or makes it far too narrow.", "r²SCAN puts europium's filled 4f states too high, which often closes a gap, and then makes its magnetic order unreliable. In that functional the crystal's electrons nearly fill whole bands, so the real one may well be a semiconductor."]}, "run_times": {"this_property": ["HSE06 single point with band energies, 2 runs (20 atoms, 64 k-points, bands at 12 k-points, spin-polarised): 2.0 to 2.5 min each on 16 vCPUs (AMD EPYC).", "PBEsol+U single point, 6 runs (20 atoms, 18 k-points, spin-polarised): 11 to 35 s each on 4 vCPUs, summing to 1.7 min.", "PBEsol+U search for the lowest filling of the orbitals (20 atoms, 18 k-points, spin-polarised, light settings): 5.5 min on 4 vCPUs (Intel Xeon).", "Together these used 1.7 vCPU-hours."]}}